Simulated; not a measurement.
{"formula": "CaMgGe2O6", "space_group": "C2/c", "property": "point defect", "of": {"defect": "F on O's site", "site": ["O", "8f", 0.1355, 0.2633, 0.6591]}, "method": {"name": "r²SCAN supercell at one k-point, searched from several starting structures in PBEsol, corrected for its size, and set against HSE06's band edges", "program": "VASP 6.6.1, with our DFT code for the band edges and the permittivity, and pydefect 0.10.1 for the correction", "known_error": "Twenty donors' levels were 0.15 eV from measured ones on average, but the seven deeper than 0.1 eV were 0.4 off and the worst 1.4; formation energies were 0.5 eV off for Schottky and Frenkel pairs, nearly all in halides, and a like calculation of neutral oxygen vacancies was 0.8 eV off."}, "notes": ["The remaining notes are on the crystal's structure and ground state.", "The gap in r²SCAN is typically 20 to 30% too narrow, by our tests."], "caution": "Some of these results are doubtful; see the notes after them.", "values": {"host_band_gap_eV": 5.17, "stable_charges": [1, -1], "transition_levels": [{"charges": "+1/-1", "above_valence_band_eV": 4.07, "below_conduction_band_eV": 1.1}], "formation_energy_with_fermi_level_at_valence_band_top_eV": {"+1": -2.31, "0": 1.96, "-1": 5.83}, "formation_energy_with_fermi_level_in_mid_gap_eV": 0.28, "growth_for_these_energies": {"favours_the_defect": "most", "chemical_potentials_from_elements_at_0_K_eV": {"F": -4.01, "O": -2.73}, "in_equilibrium_with": ["elemental Ge", "solid CaF₂ from the Materials Project", "solid GeO₂ from the Materials Project", "solid MgGeO₃ from the Materials Project"]}, "capture_of_a_carrier": {"charge_before": -1, "captures": "hole", "zero_phonon_line_eV": 3.87, "relaxation_energy_eV": 1.69, "mean_phonon_energy_meV": 53, "huang_rhys_factor": 31.8, "classical_barrier_to_nonradiative_capture_eV": 0.7, "emission_peak_if_radiative_eV": 2.18, "emission_width_at_300_K_eV": 0.8}}, "structure": {"cell": {"a": 10.124, "b": 8.95, "c": 5.432, "beta": 105.28}, "sites": [["Ca", "4e", 0, 0.1949, 0.25], ["Mg", "4e", 0, 0.5886, 0.25], ["Ge", "8f", 0.2156, 0.0991, 0.7727], ["O", "8f", 0.1081, 0.4089, 0.1333], ["O", "8f", 0.1355, 0.2633, 0.6591], ["O", "8f", 0.1411, 0.0286, 0.0144]], "relaxed_in": "r²SCAN", "starting_structure": "a calculated one from the Materials Cloud three-dimensional crystals database, as copied in the data set Massive Atomic Diversity"}, "ground_state": {"method": "r²SCAN", "program": "our DFT code", "energy_above_hull_meV_per_atom": 0, "magnetic_order": "none"}, "notes_on_the_results": {"notes": ["Charges from +1 to −1 were calculated, in a supercell of 80 atoms whose images lie 10.1 Å apart. There, at one mean-value k-point, away from Γ, VASP relaxed eleven defect structures with PBEsol, and then, with r²SCAN, the best at each charge that the defect held. A relaxation stops, often at its first step in the second functional, once it is predicted to gain under 4 meV more in the first or 8 meV in the second, and that gain is counted. One that runs out of steps may have up to 50 meV left. The size correction (after Kumagai and Oba) uses a static permittivity of 8.4 to 9.5 by axis. Of three sites it is on the one that is lowest at a charge of +1, by 0.52 and 1.04 eV in PBEsol. Its other charges were started only there, and on another site its levels may differ.", "Aligned by the mean electrostatic potential, HSE06's valence-band top lies 0.80 eV below r²SCAN's, and its conduction-band bottom 0.31 eV above r²SCAN's, whose gap is 4.07 eV with the supercell's settings. Unless it is said below, a deep level stays put while those edges move, so its depth changes by that edge's shift.", "The level (+1/−1) takes more than one electron at once (negative U), and there the charge 0 lies 0.20 eV higher.", "At a charge of +1, it has 1 Ge at 1.84 Å, 1 Mg at 2.24 Å and 1 Ca at 2.53 Å, where O had 1 Ge at 1.71 Å, 1 Mg at 2.06 Å and 1 Ca at 2.36 Å. At a charge of −1, it has 1 Mg at 1.99 Å, 1 Ca at 2.20 Å and 1 Ge at 2.22 Å, where O had 1 Ge at 1.71 Å, 1 Mg at 2.06 Å and 1 Ca at 2.36 Å, and lies 0.6 Å off the site.", "At a charge of −1 the defect can capture a hole from the valence-band top, which frees 3.87 eV. The atoms then move, by 4.5 amu^½ Å in mass-weighted distance, and give 1.69 eV to phonons, so the emission peaks at 2.18 eV. Of that relaxation, 0.38 eV is the correction for the cell's size, mostly for the ions' polarisation beyond it. The motion and its forces are only those within the cell. By the forces that set off that motion, the phonons' mean energy is 53 meV, and so the Huang–Rhys factor is 32. That makes the band 0.71 eV wide at half its height in the cold, and 0.80 eV at 300 K. The two states' parabolas cross 0.70 eV up, which is the classical barrier to capture without light. Any error in HSE06's gap passes into these energies. This capture is at the level (0/−1), 3.87 eV above the valence-band top and 1.30 eV below the conduction-band bottom. That isn't among the levels above, since the state at a charge of 0 misses being stable by 0.20 eV where it comes nearest. In that state, with one unpaired electron and 57% of the atoms' spin on one Ge and one O, it has 1 Mg at 2.02 Å, 1 Ge at 2.07 Å and 1 Ca at 2.27 Å, where O had 1 Ge at 1.71 Å, 1 Mg at 2.06 Å and 1 Ca at 2.36 Å, and lies 0.3 Å off the site. Stiff modes rule the phonons' mean energy, so the Huang–Rhys factor is a lower bound. The hole is taken from its band's edge, though by this method it first traps itself in this crystal, by 0.79 eV, which would lower the zero-phonon line by as much. In our tests in GaN, this method's emission peaks were 0.15 to 0.9 eV too low.", "F₂ and O₂ are taken as no richer than at 1000 K and 1 bar, and all else is at 0 K. With the Fermi level less than 2.31 eV above the valence-band top its energy is below zero, so it would form until it had pushed the Fermi level back.", "Only the nearest neighbours are listed, so longer bonds may be left out. HSE06 often makes so wide a gap too narrow, by a few tenths of an eV or, in the widest, by over 2 eV, so levels may lie further from one edge or both than is given, and one just inside the true gap may be missed. The edges' error also passes into the formation energies of charged states, and of those with a shallow or localised carrier."]}, "run_times": {"this_property": ["Our DFT code, r²SCAN single point (20 atoms, 48 k-points): 13 s on 4 vCPUs (AMD EPYC).", "Our DFT code, HSE06 single point with band energies (20 atoms, 30 k-points, bands at 1 k-point): 58 s on 16 vCPUs (AMD EPYC).", "Our DFT code, r²SCAN single point with band energies (20 atoms, 90 k-points, bands at 4 k-points): 18 s on 4 vCPUs (AMD EPYC).", "Our DFT code, r²SCAN DFPT Γ-point phonons, permittivity and Born charges with their ground state (20 atoms, 48 k-points, further k-points of its own for the field's response): 53 s on 16 vCPUs (Intel Xeon).", "pydefect, finite-size charge corrections, 11 runs: 2 to 3 s each on 4 vCPUs (AMD EPYC), summing to 23 s.", "Its runs, timed or not, include those on the perfect crystal, and any on an element, but not those behind its hull of competing phases."]}}